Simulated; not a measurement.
{"material": "amorphous SiO₂/largely crystalline HfO₂ with an oxide layer of 50% Ce and 50% Nb", "family": "dipole layers between amorphous silica and largely crystalline hafnia", "design": {"dopant": "Nb", "codopant": "Ce", "share": 50}, "added_cations_1e14_per_cm2": {"Ce": 3.63, "Nb": 3.63}, "method": "Learned potentials made this structure. NEP89 quenched the two films, and PET-MAD relaxed them, and then, with every mass set to 25 u, melted the middle of the stack at 5000 K, held it at 3200 K for 4.5 ps, cooled it to 1400 K in 9 ps and then to 100 K, and relaxed it. r²SCAN at 500 eV (PAW, Γ point, dipole correction) then relaxed it for up to 12 steps, towards 0.12 eV/Å. Atoms tagged 0 stayed where the potentials put them, and those tagged 2 moved as one body. The undoped stacks' and crystalline oxides' values were calculated beforehand in the DFT code, with the same PAW files. A threshold shift is the vacuum step of a blank, which is the same stack with a layer of HfO₂, less this stack's.", "check_against_measurements": "This method missed its check: for six elements, differences between mean shifts were 0.32 V off, where 0.25 was allowed and predicting no change gives 0.44. That supports a large change's direction, and not its size. The other quantities are unchecked. No measured shift was compared for Ce. No measured shift was compared for Nb.", "limits": "There is no silicon channel, gate metal or fixed charge, and the layer was put at the interface by hand. The potentials have no explicit long-range electrostatics. PET-MAD's energies favour large dipoles more than r²SCAN's do, so it probably exaggerates differences between layers. The slab's free faces can set its gap. The melt's height is fixed by an assumed volume for each oxide, which the added thickness mostly repeats.", "note": "This is one small glass. Its step scatters from glass to glass by 0.6 to 1.2 V, depending on the layer, so only the mean of many is a prediction. A state's shares are as the DFT code divides it among the atoms, and another division would give other shares.", "zero_of_the_shifts": "The blank only adds HfO₂ to HfO₂, which should shift nothing, yet its vacuum step lies 0.26 ± 0.05 V from that of the stack with no layer, for an unknown cause. So the zero of these shifts is unsure by about that much, and those from the blank were mostly more negative than the measured ones.", "threshold_shift_of_all_cells_V": {"mean": -0.477, "standard_error": 0.052, "cells": 123, "mean_from_the_stack_with_no_layer": -0.204}, "r2SCAN": {"vacuum_step_hafnia_less_silica_eV": -1.198, "slab_gap_eV": 1.214, "highest_filled_state_shares": {"O": 0.94, "Si": 0.02, "Hf": 0.02, "Nb": 0.01, "Ce": 0.02}, "lowest_empty_state_shares": {"O": 0.04, "Si": 0.0, "Hf": 0.0, "Nb": 0.0, "Ce": 0.96}, "threshold_shift_V": 0.402, "largest_force_left_eV_per_angstrom": 0.098, "dopants": {"Ce": {"effective_coordination_number": 4.42, "oxygen_bond_angstrom": 2.21, "share_of_its_oxygens_on_Si": 0.5, "share_of_its_oxygens_on_Hf": 0.61}, "Nb": {"effective_coordination_number": 4.14, "oxygen_bond_angstrom": 1.883, "share_of_its_oxygens_on_Si": 0.17, "share_of_its_oxygens_on_Hf": 0.83}}, "Si_O_Si_bridges": 40, "oxygens_on_one_Si": 16, "O_O_bonds": 0}, "structure_from_the_learned_potentials": {"cell_angstrom": [10.5, 10.5, 30.0], "elements": "O Si O O Si O O O Si O O O Si Si O O Si O O Si Si Si O O O O O O O Si Si O O Si O Si Si O Si O O O O O O O Si O O Si O Si O Si O Si O O O Si O O O Si O O Si Si O O O O O O Hf O O Hf O Hf O Hf O O Hf O O O O O O Hf O O Hf Hf O O Hf O Hf O O O O O O Hf Hf Hf O Hf O Hf Hf O Hf O O O O Hf O O O Hf Hf O O Hf O O O Hf O O Hf O O O Hf O O O O O Nb Ce O O Nb O O O O Ce O O O O Nb O Ce O O O O Ce Nb O", "tags": "11101001111001111000000001101101110011010000100011111010011010010000101122212222121121212211212111112211211111222112112211221221122212111222122111111111111111111111111111", "positions_angstrom": [[9.259, 9.598, 10.613], [6.552, 1.709, 14.844], [5.942, 6.112, 9.347], [5.727, 4.44, 7.532], [5.923, 8.431, 11.134], [9.86, 3.636, 6.132], [4.069, 10.345, 7.871], [1.693, 6.196, 15.856], [3.286, 1.888, 11.617], [6.942, 3.898, 9.938], [4.71, 8.038, 10.158], [3.89, 1.062, 5.528], [5.192, 7.603, 6.316], [10.298, 10.432, 11.514], [0.671, 5.354, 10.401], [3.193, 5.849, 9.471], [1.618, 6.331, 9.524], [2.062, 2.992, 5.881], [9.553, 6.292, 6.29], [6.739, 4.906, 8.69], [4.602, 10.347, 6.326], [10.162, 10.208, 6.758], [0.714, 2.523, 8.068], [4.682, 3.587, 5.444], [3.867, 2.398, 7.787], [2.574, 0.96, 12.783], [4.89, 1.812, 11.911], [0.279, 1.008, 5.961], [8.917, 2.331, 9.203], [8.479, 8.656, 9.586], [3.622, 2.554, 6.167], [1.724, 7.85, 10.109], [7.415, 7.908, 10.59], [2.371, 7.658, 16.18], [6.201, 0.14, 6.493], [4.479, 6.776, 9.16], [2.012, 8.275, 11.678], [0.374, 1.183, 10.573], [4.22, 1.172, 8.813], [3.173, 1.305, 10.069], [7.399, 4.626, 5.556], [4.439, 8.884, 5.618], [8.222, 4.952, 8.003], [5.248, 6.187, 5.522], [5.696, 1.262, 9.448], [1.017, 6.368, 7.998], [5.783, 4.693, 5.94], [9.318, 7.638, 8.626], [9.232, 3.77, 11.344], [10.199, 5.049, 11.68], [5.997, 7.685, 12.571], [6.044, 1.092, 11.034], [0.466, 4.552, 13.013], [8.778, 4.847, 6.457], [3.308, 7.913, 14.874], [7.301, 9.563, 6.996], [8.658, 9.953, 6.217], [2.54, 3.27, 11.976], [3.406, 8.948, 12.118], [10.303, 7.266, 7.382], [8.561, 8.578, 13.792], [10.142, 0.188, 8.312], [4.367, 7.405, 7.687], [8.145, 2.967, 10.473], [7.586, 9.566, 8.599], [0.325, 8.695, 6.728], [10.347, 1.604, 9.08], [0.586, 2.57, 6.453], [7.487, 1.74, 11.296], [6.732, 8.081, 6.593], [7.394, 5.81, 14.134], [6.026, 10.016, 11.379], [8.878, 9.42, 22.541], [5.378, 6.697, 22.741], [1.879, 8.171, 24.126], [7.149, 6.937, 20.98], [3.62, 1.775, 24.55], [0.125, 0.334, 23.02], [5.371, 4.167, 22.544], [0.125, 5.583, 23.027], [1.385, 8.87, 16.525], [5.38, 8.17, 24.131], [3.56, 2.632, 19.803], [6.219, 7.31, 16.34], [7.126, 0.333, 23.027], [3.607, 5.398, 21.009], [7.124, 1.772, 24.555], [6.257, 10.011, 20.455], [0.128, 9.466, 24.493], [1.876, 6.696, 22.738], [8.458, 2.805, 18.44], [8.661, 3.019, 20.511], [1.875, 1.447, 22.734], [0.82, 7.958, 19.809], [8.872, 2.919, 24.131], [2.071, 9.462, 20.326], [3.698, 0.161, 20.951], [8.888, 9.299, 16.481], [1.571, 4.341, 16.872], [9.231, 6.328, 11.947], [1.872, 2.918, 24.128], [7.131, 9.466, 24.504], [2.002, 5.19, 18.622], [7.044, 10.495, 17.929], [3.628, 7.027, 24.55], [1.753, 2.445, 17.589], [4.336, 5.131, 16.243], [4.874, 3.997, 20.323], [5.973, 4.358, 14.945], [1.641, 0.347, 16.778], [0.124, 1.772, 24.551], [3.626, 5.583, 23.025], [8.877, 6.697, 22.739], [1.549, 1.907, 19.561], [1.932, 6.305, 20.206], [8.875, 1.45, 22.738], [9.226, 10.321, 14.796], [0.423, 0.854, 15.206], [3.63, 9.469, 24.502], [0.129, 7.024, 24.555], [0.084, 5.843, 20.94], [9.01, 6.941, 20.138], [5.383, 9.417, 22.545], [5.376, 1.446, 22.741], [6.387, 2.69, 20.297], [8.879, 8.17, 24.128], [7.125, 5.582, 23.029], [2.566, 0.106, 18.684], [8.395, 4.921, 19.812], [3.625, 0.333, 23.024], [7.116, 4.215, 24.505], [1.882, 9.418, 22.541], [6.779, 2.955, 13.802], [5.372, 2.921, 24.13], [8.691, 8.884, 19.3], [4.622, 5.002, 13.577], [5.521, 8.13, 20.718], [8.866, 4.169, 22.547], [7.13, 7.023, 24.556], [1.872, 4.168, 22.544], [7.493, 8.346, 17.507], [0.118, 4.215, 24.501], [3.621, 4.218, 24.502], [5.338, 5.265, 18.887], [10.48, 0.688, 18.164], [1.982, 3.573, 14.976], [8.767, 0.202, 18.75], [4.01, 9.885, 13.971], [5.88, 0.333, 14.288], [5.68, 2.541, 15.936], [7.824, 7.108, 12.991], [0.718, 0.383, 20.766], [0.1, 3.011, 20.262], [10.112, 4.483, 16.872], [8.567, 6.673, 18.139], [0.987, 2.386, 13.486], [1.815, 6.895, 12.493], [0.871, 9.362, 12.03], [7.127, 4.758, 16.661], [8.456, 0.991, 20.34], [4.956, 6.42, 17.425], [3.242, 0.347, 15.637], [2.701, 5.472, 13.77], [8.045, 1.234, 15.298], [5.799, 8.007, 18.752], [9.754, 0.65, 12.852], [3.468, 7.884, 20.509], [5.18, 0.82, 19.398], [8.509, 4.582, 17.8], [3.353, 7.424, 17.503]]}, "structure_after_r2SCAN": {"cell_angstrom": [10.5, 10.5, 30.0], "elements": "O Si O O Si O O O Si O O O Si Si O O Si O O Si Si Si O O O O O O O Si Si O O Si O Si Si O Si O O O O O O O Si O O Si O Si O Si O Si O O O Si O O O Si O O Si Si O O O O O O Hf O O Hf O Hf O Hf O O Hf O O O O O O Hf O O Hf Hf O O Hf O Hf O O O O O O Hf Hf Hf O Hf O Hf Hf O Hf O O O O Hf O O O Hf Hf O O Hf O O O Hf O O Hf O O O Hf O O O O O Nb Ce O O Nb O O O O Ce O O O O Nb O Ce O O O O Ce Nb O", "tags": "11101001111001111000000001101101110011010000100011111010011010010000101122212222121121212211212111112211211111222112112211221221122212111222122111111111111111111111111111", "positions_angstrom": [[9.272, 9.603, 10.623], [6.726, 1.74, 14.711], [5.951, 6.124, 9.334], [5.727, 4.44, 7.532], [5.919, 8.463, 11.129], [9.86, 3.636, 6.132], [4.069, 10.345, 7.871], [1.896, 6.176, 15.862], [3.324, 1.9, 11.607], [6.957, 3.918, 9.952], [4.719, 8.031, 10.159], [3.89, 1.062, 5.528], [5.192, 7.603, 6.316], [10.325, 10.441, 11.51], [0.711, 5.345, 10.396], [3.2, 5.847, 9.472], [1.628, 6.339, 9.517], [2.062, 2.992, 5.881], [9.553, 6.292, 6.29], [6.739, 4.906, 8.69], [4.602, 10.347, 6.326], [10.162, 10.208, 6.758], [0.714, 2.523, 8.068], [4.682, 3.587, 5.444], [3.867, 2.398, 7.787], [2.647, 0.983, 12.798], [4.934, 1.879, 11.872], [0.279, 1.008, 5.961], [8.93, 2.349, 9.202], [8.491, 8.667, 9.585], [3.622, 2.554, 6.167], [1.731, 7.863, 10.092], [7.426, 7.926, 10.609], [2.584, 7.64, 16.146], [6.201, 0.14, 6.493], [4.479, 6.776, 9.16], [2.041, 8.295, 11.657], [0.395, 1.18, 10.561], [4.22, 1.172, 8.813], [3.194, 1.278, 10.079], [7.399, 4.626, 5.556], [4.439, 8.884, 5.618], [8.222, 4.952, 8.003], [5.248, 6.187, 5.522], [5.711, 1.303, 9.409], [1.017, 6.368, 7.998], [5.783, 4.693, 5.94], [9.318, 7.638, 8.626], [9.262, 3.796, 11.339], [10.24, 5.066, 11.679], [6.019, 7.786, 12.598], [6.069, 1.129, 10.991], [0.514, 4.573, 13.011], [8.778, 4.847, 6.457], [3.451, 7.887, 14.789], [7.301, 9.563, 6.996], [8.658, 9.953, 6.217], [2.562, 3.279, 11.944], [3.426, 9.002, 12.066], [10.303, 7.266, 7.382], [8.668, 8.615, 13.765], [10.142, 0.188, 8.312], [4.367, 7.405, 7.687], [8.171, 2.992, 10.476], [7.586, 9.566, 8.599], [0.325, 8.695, 6.728], [10.347, 1.604, 9.08], [0.586, 2.57, 6.453], [7.524, 1.737, 11.268], [6.732, 8.081, 6.593], [7.507, 5.881, 14.037], [6.007, 10.052, 11.318], [9.187, 9.388, 22.497], [5.687, 6.665, 22.696], [2.188, 8.139, 24.082], [7.438, 6.891, 20.95], [3.929, 1.743, 24.506], [0.434, 0.303, 22.976], [5.68, 4.136, 22.5], [0.434, 5.552, 22.983], [1.59, 8.845, 16.51], [5.69, 8.138, 24.087], [3.822, 2.613, 19.772], [6.469, 7.336, 16.287], [7.435, 0.301, 22.983], [3.913, 5.399, 20.958], [7.433, 1.741, 24.511], [6.553, 9.926, 20.414], [0.437, 9.434, 24.449], [2.185, 6.664, 22.694], [8.645, 2.776, 18.415], [8.943, 2.986, 20.476], [2.184, 1.415, 22.69], [1.098, 7.929, 19.767], [9.181, 2.888, 24.087], [2.331, 9.431, 20.285], [4.0, 0.13, 20.89], [9.115, 9.327, 16.507], [1.756, 4.321, 16.856], [9.304, 6.38, 11.896], [2.182, 2.887, 24.084], [7.44, 9.434, 24.46], [2.287, 5.169, 18.582], [7.264, 10.441, 17.926], [3.937, 6.995, 24.506], [1.987, 2.418, 17.556], [4.552, 5.184, 16.119], [5.13, 3.987, 20.256], [6.152, 4.381, 14.819], [1.839, 0.32, 16.74], [0.434, 1.74, 24.507], [3.935, 5.552, 22.981], [9.186, 6.665, 22.695], [1.835, 1.886, 19.522], [2.215, 6.281, 20.173], [9.184, 1.418, 22.694], [9.358, 10.319, 14.797], [0.574, 0.839, 15.192], [3.939, 9.437, 24.458], [0.438, 6.992, 24.51], [0.378, 5.798, 20.895], [9.293, 6.891, 20.106], [5.692, 9.386, 22.501], [5.685, 1.414, 22.697], [6.606, 2.639, 20.246], [9.188, 8.139, 24.084], [7.434, 5.55, 22.984], [2.765, 0.083, 18.646], [8.646, 4.881, 19.782], [3.934, 0.301, 22.98], [7.425, 4.183, 24.461], [2.191, 9.386, 22.497], [7.074, 3.001, 13.717], [5.681, 2.889, 24.086], [8.966, 8.83, 19.291], [4.758, 4.952, 13.459], [5.793, 8.06, 20.7], [9.176, 4.138, 22.503], [7.439, 6.991, 24.512], [2.182, 4.136, 22.5], [7.739, 8.299, 17.502], [0.427, 4.183, 24.457], [3.93, 4.186, 24.458], [5.602, 5.187, 18.777], [10.694, 0.67, 18.139], [2.108, 3.597, 14.94], [9.012, 0.155, 18.735], [4.168, 9.888, 13.9], [6.051, 0.394, 14.092], [5.784, 2.568, 15.747], [7.894, 7.199, 12.909], [0.987, 0.355, 20.74], [0.355, 2.973, 20.191], [10.302, 4.437, 16.874], [8.802, 6.619, 18.103], [1.044, 2.413, 13.488], [1.899, 6.913, 12.472], [0.889, 9.365, 12.031], [7.314, 4.747, 16.571], [8.666, 0.954, 20.319], [5.214, 6.401, 17.344], [3.436, 0.314, 15.614], [2.844, 5.494, 13.733], [8.165, 1.218, 15.296], [6.067, 7.914, 18.735], [9.822, 0.683, 12.853], [3.739, 7.87, 20.47], [5.502, 0.8, 19.407], [8.673, 4.55, 17.757], [3.627, 7.441, 17.426]]}, "run_times": ["melt and quench of 2 cells with the learned potential PET-MAD, 64 runs (170 atoms): 2,594 to 6,460 s each on 4 vCPUs (AMD EPYC, Intel Xeon).", "r²SCAN relaxation, 128 runs (170 atoms): 470 to 13,228 s each on 16 vCPUs (AMD EPYC, Intel Xeon).", "HSE06 single point, 4 runs (170 atoms): 803 to 1,091 s each on 16 vCPUs (AMD EPYC)."]}